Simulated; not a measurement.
{"material": "V₃Pt on Si(111)", "family": "metallic compounds on silicon and germanium", "design": {"semiconductor": "Si", "face": "(111)", "contact": "V3Pt"}, "name": "V₃Pt on Si(111)", "semiconductor": "Si", "semiconductor_face": "(111)", "contact": "V3Pt", "contact_structure": "relaxed from COD 1538794", "contact_space_group": "Pm-3n", "spin": "none, so any magnetic order is left out", "terminating_element": null, "segregated_element": null, "method": "Periodic cells of alternating semiconductor and contact, each with two interfaces and its own orientation of the contact, which takes the strain. The learned potential PET-MAD chose each cell's endings and arrangement. Our DFT code then relaxed all but the semiconductor's middle in r²SCAN (PAW, 480 eV). A barrier joins r²SCAN's Fermi level to the bulk's HSE06 band edges through the electrostatic potential in that middle, with spin–orbit coupling in the valence edge. It and the interface energy are means of the cell's two interfaces. The interface energy is against the bulk semiconductor and the strained contact, whose strain energy is the learned potential's, at the chemical potentials given, which are in the middle of any range that is left free, and against the pure element for any added atoms. That with no reservoir has each cell at the potentials that favour it least, of those that the two crystals allow. A relaxation has settled once its forces are under 0.12 eV/Å and the next step promises under 0.03 eV, or once they are under 0.35 eV/Å and two steps have gained under 0.03 eV.", "check_against_measurements": {"summary": "This method failed its comparison with measurements on such contacts. Against published barriers of 12 compound contacts on Si and Ge, half of them sputtered nitrides and most with one reading, it was 0.30 eV off (root mean square). The difference between two contacts was 0.36 eV off, which is worse than the 0.26 eV of predicting none, and had the right sign in only 7 of 18 pairs that differ by 0.2 eV or more. Three of the nitrides, including the worst miss, had an amorphous layer at the interface, which the calculation lacks, but it fails without them too. SiGe and interface energies are unchecked. So these values are this method's, and aren't known to be a real contact's.", "properties": {}}, "notes": ["with one cell, the barrier is that of the arrangement found, and another search could give a different one", "every interface is clean and at 0 K; the search lets the outer 3 to 4 Å of each crystal mix, which for a reactive metal can take up most or all of the contact, as that may be only 11 Å thick", "the search is short and can miss the lowest arrangement, and the barriers have no image lowering or band bending", "the k-mesh is shifted to leave out the zone's centre, so states at a band's very edge aren't sampled; a negative barrier means that the Fermi level lies in the band, and its size is rough", "VASP supplied the band edges' small steps from the k-mesh to the true extrema, and the spin–orbit shift"], "electron_barrier_eV": 0.38, "hole_barrier_eV": 0.74, "hse06_band_gap_eV": 1.12, "interface_energy_J_per_m2": 0.36, "interface_energy_with_no_reservoir_J_per_m2": 0.97, "values_are": "means over the cells", "cells_without_a_result": 0, "barrier_standard_error_eV": 0.14, "barrier_standard_error_is": "from the 0.14 eV by which such a contact's cells usually scatter", "chemical_potentials_against_the_elements_eV": {"Si": 0.0, "V": -0.32, "Pt": -0.97}, "cells": [{"contact_face": "(111)", "contact_strains_percent": [-1.5, -1.5], "area_angstrom2": 38.4, "formula": "Pt11Si42V24", "electron_barrier_eV": 0.38, "hole_barrier_eV": 0.74, "interface_energy_J_per_m2": 0.36, "depth_of_the_deepest_atom_whose_bonding_differs_from_the_bulks_angstrom": 4.0, "k_mesh": [6, 6, 1], "largest_force_eV_per_angstrom": 0.045, "relaxation_settled": true, "thickest_mixed_layer_angstrom": 0.9, "contact_atoms": 35, "contact_atoms_over_3.6_angstrom_from_the_semiconductors": 17, "structure_from_the_learned_potential": {"lattice_angstrom": [[0.0, 6.662, 0.0], [-5.77, -3.331, 0.0], [1.919, 1.116, 33.706]], "species": ["Pt", "V", "V", "V", "Pt", "V", "V", "V", "Pt", "Si", "Si", "Si", "Pt", "Si", "Si", "Si", "Si", "Si", "Si", "Si", "Si", "Si", "Si", "Si", "Si", "Si", "Si", "Si", "Si", "Si", "Si", "Si", "Si", "Si", "Si", "Si", "Si", "Si", "Si", "Si", "Si", "Si", "Si", "Si", "Si", "Si", "Si", "Si", "Si", "Pt", "Si", "Si", "Si", "Pt", "V", "V", "V", "Pt", "V", "V", "V", "Pt", "V", "V", "V", "Pt", "V", "V", "V", "Pt", "V", "V", "V", "Pt", "V", "V", "V"], "cartesian_positions_angstrom": [[-5.775, 1.121, -14.143], [-0.463, 0.274, -13.36], [-1.924, 2.815, -13.356], [-3.4, 0.279, -13.359], [-3.852, 4.453, -12.225], [-4.386, 1.894, -12.029], [-1.372, 5.27, -12.031], [-0.032, 2.862, -12.027], [-1.932, 1.119, -11.326], [-2.226, 3.364, -10.696], [-5.603, -3.067, -10.698], [-3.728, -0.26, -10.694], [-5.785, 1.13, -9.828], [-1.963, 3.333, -8.307], [-5.732, 3.376, -8.308], [-3.806, -0.047, -8.305], [-1.911, 1.112, -7.501], [-3.834, 4.44, -7.443], [-5.751, 1.106, -7.43], [-1.923, 1.11, -5.104], [-3.846, -2.221, -5.104], [0.0, 4.442, -5.104], [0.0, 2.221, -4.318], [-1.923, -1.11, -4.318], [-3.846, 2.221, -4.318], [0.0, 2.221, -1.963], [-1.923, -1.11, -1.963], [-3.846, 2.221, -1.963], [-3.846, 0.0, -1.178], [0.0, 6.662, -1.178], [-1.923, 3.331, -1.178], [-3.846, 0.0, 1.178], [0.0, 6.662, 1.178], [-1.923, 3.331, 1.178], [-1.923, 1.11, 1.963], [-3.846, -2.221, 1.963], [0.0, 4.442, 1.963], [-1.923, 1.11, 4.318], [-3.846, -2.221, 4.318], [0.0, 4.442, 4.318], [0.0, 2.221, 5.104], [-1.923, -1.11, 5.104], [-3.846, 2.221, 5.104], [-5.775, -1.118, 7.428], [-1.93, 5.547, 7.443], [-3.853, 2.22, 7.499], [-3.802, -0.002, 8.303], [-1.955, 3.372, 8.307], [-0.034, 6.613, 8.306], [-5.776, -1.094, 9.829], [-3.557, -0.009, 10.694], [-2.063, 3.613, 10.695], [-0.178, 6.429, 10.695], [-3.856, 2.234, 11.334], [-4.414, -1.912, 12.03], [-1.395, 1.462, 12.031], [-5.756, 0.496, 12.032], [-1.932, -1.095, 12.226], [-5.323, 3.09, 13.361], [-3.859, 0.54, 13.363], [-2.386, 3.081, 13.363], [-5.778, -1.095, 14.148], [-0.576, 4.776, 14.673], [-3.295, -1.873, 14.672], [-1.923, 0.474, 14.673], [-3.855, 2.236, 15.437], [-1.474, 3.059, 16.179], [-4.334, -0.236, 16.181], [-5.756, -2.775, 16.182], [-1.931, -1.094, 16.854], [-2.389, 1.416, 17.528], [-5.3, 1.377, 17.529], [-3.876, 3.915, 17.531], [-5.778, -1.094, 18.271], [-3.287, -0.302, 19.034], [-0.571, -0.314, 19.036], [-1.938, 3.997, 19.037]]}, "structure_relaxed_in_r2scan": {"lattice_angstrom": [[0.0, 6.662, 0.0], [-5.77, -3.331, 0.0], [1.925, 1.098, 33.701]], "species": ["Pt", "V", "V", "V", "Pt", "V", "V", "V", "Pt", "Si", "Si", "Si", "Pt", "Si", "Si", "Si", "Si", "Si", "Si", "Si", "Si", "Si", "Si", "Si", "Si", "Si", "Si", "Si", "Si", "Si", "Si", "Si", "Si", "Si", "Si", "Si", "Si", "Si", "Si", "Si", "Si", "Si", "Si", "Si", "Si", "Si", "Si", "Si", "Si", "Pt", "Si", "Si", "Si", "Pt", "V", "V", "V", "Pt", "V", "V", "V", "Pt", "V", "V", "V", "Pt", "V", "V", "V", "Pt", "V", "V", "V", "Pt", "V", "V", "V"], "cartesian_positions_angstrom": [[-5.784, 1.139, -14.188], [-0.424, 0.29, -13.38], [-1.956, 2.847, -13.379], [-3.423, 0.23, -13.374], [-3.832, 4.448, -12.124], [-4.394, 1.895, -12.055], [-1.338, 5.235, -12.046], [-0.01, 2.888, -12.095], [-1.92, 1.11, -11.4], [-2.162, 3.33, -10.671], [-5.625, -3.092, -10.684], [-3.72, -0.225, -10.679], [-5.747, 1.11, -9.81], [-1.974, 3.34, -8.285], [-5.755, 3.364, -8.293], [-3.839, -0.035, -8.291], [-1.926, 1.111, -7.5], [-3.857, 4.44, -7.449], [-5.782, 1.112, -7.417], [-1.923, 1.11, -5.104], [-3.846, -2.221, -5.104], [0.0, 4.442, -5.104], [0.0, 2.221, -4.318], [-1.923, -1.11, -4.318], [-3.846, 2.221, -4.318], [0.0, 2.221, -1.963], [-1.923, -1.11, -1.963], [-3.846, 2.221, -1.963], [-3.846, 0.0, -1.178], [0.0, 6.662, -1.178], [-1.923, 3.331, -1.178], [-3.846, 0.0, 1.178], [0.0, 6.662, 1.178], [-1.923, 3.331, 1.178], [-1.923, 1.11, 1.963], [-3.846, -2.221, 1.963], [0.0, 4.442, 1.963], [-1.923, 1.11, 4.318], [-3.846, -2.221, 4.318], [0.0, 4.442, 4.318], [0.0, 2.221, 5.104], [-1.923, -1.11, 5.104], [-3.846, 2.221, 5.104], [-5.759, -1.12, 7.415], [-1.916, 5.55, 7.448], [-3.846, 2.217, 7.499], [-3.8, -0.01, 8.284], [-1.934, 3.364, 8.292], [-0.019, 6.626, 8.29], [-5.804, -1.079, 9.808], [-3.614, 0.024, 10.669], [-2.058, 3.576, 10.68], [-0.154, 6.444, 10.68], [-3.858, 2.244, 11.401], [-4.443, -1.881, 12.041], [-1.382, 1.457, 12.055], [-5.768, 0.468, 12.095], [-1.948, -1.096, 12.121], [-5.356, 3.065, 13.379], [-3.823, 0.507, 13.377], [-2.357, 3.125, 13.374], [-5.765, -1.114, 14.186], [-0.565, 4.746, 14.663], [-3.31, -1.88, 14.664], [-1.908, 0.492, 14.655], [-3.851, 2.222, 15.424], [-1.478, 3.047, 16.181], [-4.325, -0.25, 16.169], [-5.759, -2.801, 16.183], [-1.927, -1.104, 16.85], [-2.376, 1.407, 17.519], [-5.299, 1.372, 17.532], [-3.864, 3.923, 17.516], [-5.772, -1.1, 18.276], [-3.289, -0.292, 19.038], [-0.545, -0.33, 19.036], [-1.945, 3.961, 19.044]]}}], "notes_on_the_results": {"notes": ["the search could add or remove atoms at the chemical potentials given, as if from a reservoir, and the interface energy includes what that gained; had the two crystals been their only source, with pure elements left over, the same cells would give 0.97 J/m², or less if those elements reacted in turn"]}, "run_times": ["structure search with the learned potential PET-MAD, 2 runs (77 to 140 atoms): 658 to 844 s each on 16 vCPUs (AMD EPYC).", "r²SCAN relaxation in our DFT code (77 atoms): 57 s on 16 vCPUs (Intel Xeon).", "r²SCAN single point in our DFT code (77 atoms): 515 s on 16 vCPUs (Intel Xeon)."]}